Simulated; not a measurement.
{"formula": "C5H6N2O2", "space_group": "Ibam", "property": "electric field gradients and quadrupole couplings", "method": {"name": "r²SCAN+rVV10", "program": "dft", "known_error": "In our tests on 74 crystals, 83 quadrupole couplings of various elements lay typically 10% from the measured ones, and within 25% four times in five, though small ones can be far off."}, "notes": ["The gradients are for atoms at rest. Vzz is the tensor's principal value of largest size. A coupling is the size of eQVzz/h, for the isotope's tabulated quadrupole moment Q (Stone, IAEA, INDC(NDS)-0833, 2021). A site's number counts its element's sites in the structure's order.", "Our tests had no ²H, and no ¹⁴N in a molecule. Where water or a CH₃, NH₃ or NH₄ group turns, a measured coupling is an average, and can be far smaller.", "The remaining notes are on the crystal's structure and ground state.", "In a crystal of molecules, the gap in r²SCAN+rVV10 was typically 35 to 45% narrower than by G₀W₀ in our tests."], "caution": "Some of these results are doubtful; see the notes after them.", "values": {"sites": {"C1": {"Vzz_1e21_V_per_m2": 2.12, "asymmetry": 0.75}, "C2": {"Vzz_1e21_V_per_m2": 3.67, "asymmetry": 0.23}, "C3": {"Vzz_1e21_V_per_m2": 3.18, "asymmetry": 0.92}, "C4": {"Vzz_1e21_V_per_m2": -3.83, "asymmetry": 0.75}, "C5": {"Vzz_1e21_V_per_m2": 0.88, "asymmetry": 0.76}, "H1": {"Vzz_1e21_V_per_m2": 2.41, "asymmetry": 0.22, "isotope": "2H", "quadrupole_coupling_size_MHz": 0.167, "highest_NQR_line_MHz": 0.134}, "H2": {"Vzz_1e21_V_per_m2": 2.58, "asymmetry": 0.11, "isotope": "2H", "quadrupole_coupling_size_MHz": 0.179, "highest_NQR_line_MHz": 0.139}, "H3": {"Vzz_1e21_V_per_m2": 3.0, "asymmetry": 0.08, "isotope": "2H", "quadrupole_coupling_size_MHz": 0.207, "highest_NQR_line_MHz": 0.16}, "H4": {"Vzz_1e21_V_per_m2": 2.7, "asymmetry": 0.05, "isotope": "2H", "quadrupole_coupling_size_MHz": 0.187, "highest_NQR_line_MHz": 0.142}, "H5": {"Vzz_1e21_V_per_m2": 2.78, "asymmetry": 0.07, "isotope": "2H", "quadrupole_coupling_size_MHz": 0.192, "highest_NQR_line_MHz": 0.147}, "O1": {"Vzz_1e21_V_per_m2": -13.5, "asymmetry": 0.5, "isotope": "17O", "quadrupole_coupling_size_MHz": 8.38, "highest_NQR_line_MHz": 2.41}, "O2": {"Vzz_1e21_V_per_m2": -12.8, "asymmetry": 0.62, "isotope": "17O", "quadrupole_coupling_size_MHz": 7.92, "highest_NQR_line_MHz": 2.23}, "N1": {"Vzz_1e21_V_per_m2": -5.5, "asymmetry": 0.61, "Vzz_axis": "along c", "isotope": "14N", "quadrupole_coupling_size_MHz": 2.72, "highest_NQR_line_MHz": 2.46}, "N2": {"Vzz_1e21_V_per_m2": -6.92, "asymmetry": 0.04, "Vzz_axis": "along c", "isotope": "14N", "quadrupole_coupling_size_MHz": 3.42, "highest_NQR_line_MHz": 2.6}}}, "structure": {"cell": {"a": 13.096, "b": 13.076, "c": 6}, "sites": [["C", "8j", 0.0378, 0.2319, 0], ["C", "8j", 0.1212, 0.397, 0], ["C", "8j", 0.1384, 0.0729, 0], ["C", "8j", 0.2201, 0.2378, 0], ["C", "8j", 0.2286, 0.1345, 0], ["H", "8j", 0.0202, 0.9129, 0], ["H", "8j", 0.1985, 0.4276, 0], ["H", "8j", 0.1967, 0.5998, 0], ["H", "8j", 0.2133, 0.7869, 0], ["H", "16k", 0.0798, 0.4219, 0.1481], ["O", "8j", 0.0455, 0.7253, 0], ["O", "8j", 0.1359, 0.978, 0], ["N", "8j", 0.048, 0.1277, 0], ["N", "8j", 0.1283, 0.2861, 0]], "relaxed_in": "r²SCAN+rVV10", "starting_structure": "a measured one from the Crystallography Open Database"}, "ground_state": {"method": "r²SCAN+rVV10", "program": "dft", "energy_above_hull_meV_per_atom": 155, "magnetic_order": "none"}, "notes_on_the_results": {"notes": ["By Löwdin's projections, N1's p orbital along the axis of Vzz holds 1.54 electrons, and the two across it 1.26 each on average; N2's p orbital along the axis of Vzz holds 1.51 electrons, and the two across it 1.19 each on average. These counts move charge from anions to cations, so they compare only between sites with like neighbours, and to about 0.03 electron. In our tests such counts followed large changes of a gradient, but not always those of about 10%.", "Where the asymmetry is near 1, Vzz's sign and axis say little.", "The remaining notes are on the crystal's structure and ground state.", "Its volume ends 5% smaller than in the measured structure from which it began. The calculation leaves out thermal and zero-point expansion."]}, "run_times": {"this_property": ["r²SCAN+rVV10 single point with electric field gradients (60 atoms, 81 k-points): 18 s on 16 vCPUs (Intel Xeon).", "r²SCAN+rVV10 single point (60 atoms, 81 k-points): 34 s on 16 vCPUs (Intel Xeon).", "Together these used 14 vCPU-minutes."]}}